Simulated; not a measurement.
{"formula": "La2WO6", "space_group": "P2_1/c", "property": "band gap", "method": {"name": "HSE06, without phonons or spin–orbit coupling, but for the values that name the coupling", "program": "dft"}, "notes": ["HSE06's band edges were sought on its k-mesh, at points where the ground state's bands lie at or near their edges, and where its own levels pointed to a narrower gap. So a place that symmetry doesn't fix is usually taken from those bands, and is only rough.", "The change that spin–orbit coupling makes to the gap is from HSE06 made self-consistent with it.", "Coordinates of k are in the reciprocal axes of the conventional cell."], "structure": {"cell": {"a": 5.6, "b": 6.224, "c": 9.266, "beta": 121.77}, "sites": [["La", "4e", 0.2873, 0.0818, 0.7529], ["W", "2a", 0, 0, 0], ["O", "4e", 0.084, 0.0656, 0.2234], ["O", "4e", 0.216, 0.7386, 0.0808], ["O", "4e", 0.3331, 0.1518, 0.0477]], "relaxed_in": "r²SCAN", "starting_structure": "a calculated one from the Alexandria database"}, "values": {"band_gap_eV": 4.6, "gap_type": "indirect", "valence_top_at": "near k = (0, 0.4, 0)", "conduction_bottom_at": "Γ", "least_direct_gap_eV": 4.73, "least_direct_gap_at": "Γ", "band_gap_with_spin_orbit_eV": 4.54, "least_direct_gap_with_spin_orbit_eV": 4.68}, "ground_state": {"method": "r²SCAN", "program": "dft", "energy_above_hull_meV_per_atom": 61, "band_gap_eV": 3.5, "band_gap_with_spin_orbit_eV": 3.45, "magnetic_order": "none"}, "notes_on_the_results": {"notes": ["The remaining notes are on the crystal's structure and ground state.", "The crystal lies 61 meV per atom above another structure of this formula, one from the Materials Project in space group P2_12_12_1."], "on_the_method": {"known_error": "In our tests on 35 oxides of early transition metals to which it gave over 4 eV, HSE06's gap was always wider than the measured one, mostly an edge of absorption, by 1.0 eV on average."}}, "run_times": {"this_property": ["HSE06 single point with band energies, 2 runs (18 atoms): 8 s (12 k-points, bands at 1 k-point) and 16 s (24 k-points, bands at 5 k-points) on 16 vCPUs (AMD EPYC).", "HSE06+SOC single point with band energies (18 atoms, 12 k-points, bands at 1 k-point): 55 s on 16 vCPUs (AMD EPYC).", "Together these used 21 vCPU-minutes."]}}